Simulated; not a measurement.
{"formula": "Cs2BeO2", "space_group": "C2/m", "property": "refractive index and optical absorption", "method": {"name": "r²SCAN by independent particles, moved to HSE06's gap, without excitons, local fields, phonons or spin–orbit coupling", "program": "dft", "known_error": "In our tests on 54 crystals with direct gaps over 1.2 eV, it missed the refractive index measured below the gap by 3% on average, while Abbe numbers were about a quarter too high, and absorption near the edge was often only half the measured."}, "notes": ["The onsets share the error of HSE06's gap. In our tests on 150 semiconductors to which it gave 1 to 4 eV, HSE06 missed the measured gap by 0.3 eV on average, and was up to about 1 eV too narrow in ionic ones.", "The remaining notes are on the crystal's structure and ground state.", "The gap in r²SCAN is typically 20 to 30% too narrow, by our tests."], "structure": {"cell": {"a": 12.461, "b": 5.927, "c": 8.653, "beta": 133.9}, "sites": [["Cs", "4i", 0.1224, 0, 0.3039], ["Cs", "4i", 0.2811, 0, 0.8805], ["Be", "4i", 0.4712, 0, 0.585], ["O", "4i", 0.3681, 0, 0.3304], ["O", "4i", 0.4246, 0, 0.7053]], "relaxed_in": "r²SCAN", "starting_structure": "a calculated one from the Alexandria database"}, "values": {"refractive_index_at_long_wavelengths": 1.71, "electronic_permittivity": 2.94, "refractive_index_at_589_nm": 1.75, "refractive_index_at_589_nm_by_polarisation": {"at 15° from c": 1.71, "along b": 1.72, "at 59° from a": 1.81}, "birefringence_at_long_wavelengths": 0.081, "birefringence_at_589_nm": 0.099, "abbe_number": 32, "onset_of_direct_absorption_at_1_per_μm_eV": 4.26, "onset_above_band_gap_eV": 0.43, "onset_of_direct_absorption_at_10_per_μm_eV": 5.08, "direct_absorption_at_589_nm_per_μm": 0, "efficiency_of_an_ideal_solar_cell_0.5_μm_thick_by_direct_absorption_percent": 0.0}, "ground_state": {"method": "r²SCAN", "program": "dft", "energy_above_hull_meV_per_atom": 0, "magnetic_order": "none"}, "notes_on_the_results": {"notes": ["Every transition is moved up by 0.83 eV, which makes the least direct gap 3.92 eV, as in HSE06. The band gap in HSE06 is 3.83 eV, and without phonons nothing is absorbed between the two.", "The transition across r²SCAN's least direct gap, at Γ, is forbidden or nearly so: its Kane energy 2|p|²/m is under 0.01 eV. The first transition at that point whose mean Kane energy is 1 eV or more lies 0.31 eV higher.", "Direct absorption that is under 1 per μm, but can still matter in a thick piece, begins at the least direct gap of 3.92 eV.", "Some polarisation reaches 1 per μm at 4.23 eV, and at 5.06 eV all of them do, a spread of 0.83 eV. The first polarisation lies at 59° from a and the last along b, 90° apart.", "Up to 11 eV, the mean ε₂, smoothed by 0.1 eV, has peaks of 1.8 at 6.5 eV, 1.9 at 7.3 eV, 1.9 at 7.9 eV and 2.1 at 8.9 eV."]}, "run_times": {"this_property": ["HSE06 single point with band energies (10 atoms, 45 k-points, bands at 5 k-points): 10 s on 16 vCPUs (Intel Xeon).", "r²SCAN single point with independent-particle optics (10 atoms, 100 k-points, 76 bands, k·p interpolation between the k-points): 41 s on 4 vCPUs (Intel Xeon).", "r²SCAN single point with independent-particle optics (10 atoms, 100 k-points, 1 k-point for the optics, 20 empty bands): 27 s on 4 vCPUs (Intel Xeon).", "Together these used 7.2 vCPU-minutes."]}}